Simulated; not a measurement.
{"material": "amorphous Ta₆₀Zr₃₂Ba₈ oxide", "nominal_atomic_percent": {"Ba": 2.48, "O": 68.94, "Ta": 18.63, "Zr": 9.94}, "how_its_cells_were_made": "The learned potential PET-MAD-S 1.6 cooled 6 melts of about 97 atoms (starting temperature 4200 to 4500 K) at 93 to 99 K/ps, with its pressure corrected to DFT's, to 45% of their starting temperature, and then to 300 K in a few ps. VASP, in r²SCAN+rVV10 without spin, then relaxed each glass's atoms and volume at 0 K. Springs kept the hot anions from pairing. So fast a quench leaves more disorder than a real glass has, and the composition may really crystallise or unmix.", "cell": "Number 3 of 5. One cell's values scatter about the glass's.", "atoms_in_the_cell": {"Ba": 2, "O": 67, "Ta": 18, "Zr": 10}, "structure": {"method": "A learned potential's quench, last relaxed in r²SCAN+rVV10 by our DFT code.", "cubic_cell_side_angstrom": 10.823, "positions_angstrom": {"Ba": [[0.61, 0.96, 8.3], [5.18, 9.9, 9.24]], "O": [[9.48, 1.08, 1.02], [2.29, 2.68, 1.64], [7.9, 8.64, 8.35], [0.41, 6.7, 0.12], [8.42, 7.29, 10.59], [7.19, 10.22, 3.91], [10.74, 3.55, 0.34], [5.54, 7.87, 7.7], [3.57, 1.54, 9.38], [9.34, 5.26, 4.27], [5.0, 7.91, 0.74], [9.84, 9.15, 0.98], [4.02, 6.06, 6.14], [7.02, 5.69, 3.41], [2.34, 4.75, 10.32], [5.76, 5.73, 9.54], [6.38, 7.6, 4.98], [8.8, 5.54, 1.42], [8.7, 1.47, 9.37], [7.47, 1.32, 5.55], [3.83, 10.75, 1.07], [0.23, 5.28, 5.98], [4.45, 4.13, 7.93], [9.01, 6.53, 6.73], [4.48, 3.48, 10.8], [2.24, 0.22, 5.34], [10.72, 2.31, 5.49], [0.55, 6.27, 8.48], [9.05, 0.34, 7.19], [7.68, 10.27, 10.79], [5.88, 1.48, 7.86], [1.91, 2.45, 4.11], [7.65, 8.22, 2.13], [7.79, 3.4, 1.02], [0.36, 3.72, 8.42], [3.52, 4.82, 2.1], [5.76, 1.34, 10.6], [10.58, 9.18, 9.22], [2.39, 4.8, 4.32], [7.18, 0.96, 1.97], [6.54, 5.78, 6.79], [7.38, 3.15, 3.78], [8.83, 8.51, 5.63], [0.49, 6.07, 3.04], [4.62, 2.09, 2.36], [4.89, 3.54, 4.5], [5.11, 8.96, 2.94], [8.67, 3.67, 6.96], [2.0, 9.19, 7.7], [9.17, 5.13, 9.33], [9.5, 0.26, 3.87], [6.75, 9.68, 6.29], [2.81, 6.95, 1.23], [6.04, 5.72, 1.15], [6.96, 3.3, 9.43], [2.42, 8.64, 3.03], [4.58, 6.56, 3.54], [3.77, 8.82, 5.54], [3.36, 6.83, 9.11], [1.49, 1.15, 10.78], [0.84, 0.65, 2.63], [1.02, 7.63, 5.3], [9.8, 8.07, 3.46], [2.43, 9.03, 10.64], [4.88, 0.41, 4.72], [0.04, 10.16, 5.66], [10.18, 3.23, 2.83]], "Ta": [[3.44, 8.89, 1.45], [6.1, 7.2, 2.4], [8.58, 10.48, 5.5], [3.41, 3.34, 3.27], [0.61, 0.88, 4.5], [3.54, 1.72, 0.53], [7.28, 7.67, 6.75], [8.48, 4.25, 2.84], [5.42, 9.46, 4.79], [5.07, 2.78, 9.02], [4.66, 6.16, 7.88], [8.84, 8.97, 9.96], [1.94, 9.23, 5.86], [7.61, 1.68, 0.09], [0.35, 1.89, 1.23], [9.92, 4.9, 7.54], [0.58, 4.92, 10.03], [10.06, 6.99, 4.98]], "Zr": [[4.11, 5.67, 0.2], [2.47, 6.51, 3.17], [9.9, 7.21, 1.61], [7.51, 5.15, 10.51], [1.38, 7.94, 9.32], [0.49, 4.06, 4.41], [8.48, 10.2, 2.19], [6.25, 1.5, 3.71], [7.82, 1.94, 7.52], [5.59, 5.44, 4.97]]}}, "density": {"method": "The volume that VASP's r²SCAN+rVV10 gave after the learned potential's quench.", "known_error": "It was 4% from the measured density (root mean square) in 45 oxide glasses and dense films.", "g_per_cm3": 7.22}, "thermal_conductivity": {"method": "Calculated by the harmonic theory of Allen and Feldman, in r²SCAN+rVV10 without spin, by our plane-wave PAW DFT code. That relaxed the cell's atoms again at its volume, to 0.003 eV/Å, and found its force constants by perturbation theory, at 500 eV and Γ. They were interpolated to 4×4×4 wavevectors, with the long-ranged forces of the Born charges. A mode's diffusivity sums its couplings to the others by the heat flux, and we gave that sum's delta function a Gaussian's standard deviation of 1.2 meV, which is four spacings of the lower half of the modes. The modes have Bose–Einstein statistics, and the structure is frozen at every temperature. Anharmonicity, the long free paths of sound waves, any electrons' heat and a film's interfaces are left out.", "known_error": "It usually reads low, and it failed its check on films. For about 55 bulk oxide glasses at room temperature, it gave a median 0.8 of the measured value, and 0.65 to 1.1 for eight in ten. About a quarter of those were measured as diffusivities, which we multiplied by our own heat capacities. For 19 oxide and nitride films the median was 0.8 too, but that range was 0.5 to 1.6, and it predicted the changes between one laboratory's films no better than assuming none. In–Zn and In–Ga–Zn oxides read 0.45 to 0.75, and no oxide of Hf or Zr could be checked. Other temperatures are nearly unchecked, and the cold values can be much lower still, as Si₃N₄'s was at 100 K.", "at_300_k_w_per_m_k": 0.764, "along_x_y_and_z_at_300_k_w_per_m_k": [0.759, 0.787, 0.747], "by_temperature_w_per_m_k": {"100 K": 0.375, "150 K": 0.518, "200 K": 0.626, "250 K": 0.706, "300 K": 0.764, "400 K": 0.839, "500 K": 0.881, "600 K": 0.907}}, "dielectric_response": {"method": "Perturbation theory in r²SCAN+rVV10 by our DFT code, on a shifted 2×2×2 mesh, with the ions' part from the harmonic modes at Γ. One soft mode can dominate that part in a cell.", "known_error": "These weren't themselves checked against measurements. In 356 oxide cells both constants were a median 2% above those of a method in VASP, whose static constant erred by about 25% against measured oxides. That one was 1.6 to 1.8 times too high for five of nine films with much La or Zr, and only 0.4 to 0.6 of the four highest measured constants, those of Nb₂O₅, SrTa₂O₆, LaLuO₃ and a bismuth borate.", "electronic_dielectric_constant": 4.49, "static_dielectric_constant": 24.8, "mean_born_charges_e": {"Ba": 2.96, "O": -2.49, "Ta": 5.98, "Zr": 5.3}}, "notes_on_the_results": {"remarks": ["One melt gave no relaxation. The relaxation stalled."]}, "run_times": ["r²SCAN+rVV10 relaxation, perturbation theory with a field and Allen–Feldman sums in our DFT code (97 atoms): 505 s on 16 vCPUs (AMD EPYC)."]}